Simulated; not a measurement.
{"formula": "TaCo4Au", "space_group": "F-43m", "property": "plasma frequency and Fermi velocity", "method": {"name": "r²SCAN", "program": "The DFT code and BoltzTraP2 26.3.1", "known_error": "In our tests on 28 metals, its plasma frequencies missed the measured ones by 13% in the median and were mostly too high, most of all in the magnets Fe and FeSn, at 1.7 and 2.6 times the measured."}, "notes": ["BoltzTraP2 interpolated the bands from 220 irreducible k-points. The sums over the Fermi surface are at 300 K, without spin–orbit coupling. The plasma frequency is Drude's, unscreened. All electrons are taken to have one mean free path λ, which isn't calculated. Correlations that make electrons heavier are left out.", "These are the figures of the magnetic order that is given, and can change much with that order.", "The remaining notes are on the crystal's structure and ground state.", "r²SCAN puts the magnetic metals Cr, Fe and Co too low in energy beside many of their compounds, so one that has been made can seem unstable, most of all where that element is among its competing phases.", "r²SCAN can give a metal moments that are too large, or that the real one lacks, and can choose the wrong order."], "values": {"plasma_frequency_eV": 2.97, "rms_fermi_velocity_1e5_m_per_s": 2.15, "resistivity_times_mean_free_path_1e-16_ohm_m2": 13.1, "spin_polarisation_of_current_percent": -22}, "structure": {"cell": {"a": 6.743}, "sites": [["Ta", "4a", 0, 0, 0], ["Co", "16e", 0.6259, 0.6259, 0.6259], ["Au", "4c", 0.25, 0.25, 0.25]], "relaxed_in": "r²SCAN", "starting_structure": "a calculated one from the Alexandria database"}, "ground_state": {"method": "r²SCAN", "program": "dft", "energy_above_hull_meV_per_atom": 25, "magnetic_order": "ferromagnetic"}, "notes_on_the_results": {"notes": ["The mean plasma frequency is 1.85 eV for the majority spin and 2.32 eV for the minority spin, which add in squares. In these sums the two spins have 0.10 and 0.83 states per eV and atom, with root-mean-square velocities of 4.05 and 1.78 × 10⁵ m/s. With one relaxation time, the current's spin polarisation is 22%, in favour of the minority spin."]}, "run_times": {"this_property": ["r²SCAN single point with band energies, 2 runs (6 atoms, 11×11×11 k-mesh, spin-polarised): 15 s (bands at 45 k-points) and 57 s (bands at 104 k-points) on 4 vCPUs.", "r²SCAN single point with band energies, 3 runs (6 atoms, 11×11×11 k-mesh, spin-polarised): from 10 s (bands at 220 k-points) to 18 s (bands at 320 k-points) on 16 vCPUs (AMD EPYC), summing to 45 s.", "BoltzTraP2, band interpolation and Boltzmann transport, 3 runs (6 atoms, 10 bands): from 9 s (45 irreducible k-points) to 10 s (220 irreducible k-points) on 4 vCPUs (AMD EPYC), summing to 28 s.", "Together these used 19 vCPU-minutes."]}}